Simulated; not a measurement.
{"formula": "Ni2Te3O8", "space_group": "C2/c", "property": "effective masses", "method": {"name": "r²SCAN+U without spin–orbit coupling or phonons, as the bare bands' conductivity masses, averaged over each edge's carriers at 300 K", "program": "The DFT code and BoltzTraP2 26.3.1"}, "notes": ["A carrier's mass is the harmonic mean over directions.", "The distance to the next band is the least at one k-point, among the states within 0.1 eV of the edge.", "Spin–orbit coupling on its heavy atoms can change the masses markedly.", "The moments are held in their order, which a real crystal may have lost at 300 K. Another order, even of nearly the same energy, can halve or double a heavy mass.", "These masses can depend strongly on the U, and with the same U two codes differed by a quarter in one of our tests. Real carriers in such a crystal may hop as small polarons, which are left out.", "The remaining notes are on the crystal's structure and ground state.", "In our tests on oxides of divalent Mn or Ni, the gap in r²SCAN with a U was mostly too narrow, by up to 1.8 eV.", "r²SCAN+U can choose the wrong magnetic order, or give one to a crystal that really has none."], "caution": "Some of these results are doubtful; see the notes after them.", "values": {"electron_mass_mₑ": 2.5, "electron_masses_by_direction_mₑ": {"at 39° from c": 1.8, "along b": 2.7, "at 39° from the normal to the bc plane": 3.9}, "electron_density_of_states_mass_mₑ": 4.7, "effective_density_of_conduction_states_at_300_K_per_cm3": 2.6e+20, "distance_to_the_next_conduction_band_of_its_spin_eV": 0.0, "hole_mass_mₑ": 4.6, "hole_masses_by_direction_mₑ": {"at 2° from c": 3.5, "along b": 3.6, "at 2° from the normal to the bc plane": 11}, "hole_density_of_states_mass_mₑ": 3.7, "effective_density_of_valence_states_at_300_K_per_cm3": 1.8e+20, "distance_to_the_next_valence_band_of_its_spin_eV": 0.0}, "structure": {"cell": {"a": 12.466, "b": 5.219, "c": 11.499, "beta": 98.56}, "sites": [["Ni", "8f", 0.2351, 0.1796, 0.3559], ["Te", "4e", 0, 0.8221, 0.25], ["Te", "8f", 0.1353, 0.1835, 0.0572], ["O", "8f", 0.0815, 0.0515, 0.3539], ["O", "8f", 0.113, 0.1468, 0.6322], ["O", "8f", 0.2014, 0.3447, 0.1966], ["O", "8f", 0.2343, 0.4911, 0.974]], "relaxed_in": "r²SCAN+U (U = 2.4 eV on Ni)", "starting_structure": "a calculated one from the Materials Project"}, "ground_state": {"method": "r²SCAN+U", "program": "dft", "energy_above_hull_meV_per_atom": 0, "magnetic_order": "antiferromagnetic"}, "notes_on_the_results": {"notes": ["The magnetic cell is twice as large as the crystal's primitive cell. That folds the bands, so the next band can be the same one, brought from another wavevector."], "on_the_method": {"known_error": "We have no test on magnets or on bands as narrow as its holes', whose masses depend strongly on the functional and the U, and whose real carriers often hop as small polarons."}}, "run_times": {"this_property": ["r²SCAN+U single point with band energies, 10 runs (52 atoms, 60 k-points, spin-polarised): from 45 s (bands at 1 k-point) to 4.4 min (bands at 160 k-points) on 16 vCPUs (AMD EPYC), summing to 27 min.", "BoltzTraP2, band interpolation and Boltzmann transport (52 atoms, 34 bands, 457 irreducible k-points): 24 s on 4 vCPUs (AMD EPYC).", "Together these used 7.2 vCPU-hours."]}}